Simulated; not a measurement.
{"formula": "AgTe4Se7", "space_group": "Cm", "property": "electric field gradients and quadrupole couplings", "method": {"name": "r²SCAN+rVV10", "program": "dft", "known_error": "In our tests on 74 crystals, 83 quadrupole couplings of various elements lay typically 10% from the measured ones, and within 25% four times in five, though small ones can be far off."}, "notes": ["The gradients are for atoms at rest. Vzz is the tensor's principal value of largest size. A site's number counts its element's sites in the structure's order.", "Spin–orbit coupling is left out, which can move the gradients at and beside Te. In our tests it moved some heavy elements' by next to nothing, and Bi's in Bi₂Se₃ by over half."], "caution": "Some of these results are doubtful; see the notes after them.", "values": {"sites": {"Ag": {"Vzz_1e21_V_per_m2": -9.2, "asymmetry": 0.12, "Vzz_axis": "towards a neighbouring Se"}, "Te1": {"Vzz_1e21_V_per_m2": -11.5, "asymmetry": 0.98}, "Te2": {"Vzz_1e21_V_per_m2": -19.9, "asymmetry": 0.18}, "Te3": {"Vzz_1e21_V_per_m2": -93.3, "asymmetry": 0.03}, "Te4": {"Vzz_1e21_V_per_m2": -32.3, "asymmetry": 0.07}, "Se1": {"Vzz_1e21_V_per_m2": 16.7, "asymmetry": 0.08}, "Se2": {"Vzz_1e21_V_per_m2": -20.2, "asymmetry": 0.07}, "Se3": {"Vzz_1e21_V_per_m2": 21.9, "asymmetry": 0.12}, "Se4": {"Vzz_1e21_V_per_m2": -35.6, "asymmetry": 0.04}, "Se5": {"Vzz_1e21_V_per_m2": 10.2, "asymmetry": 0.33}, "Se6": {"Vzz_1e21_V_per_m2": -34.2, "asymmetry": 0.05}, "Se7": {"Vzz_1e21_V_per_m2": -23.0, "asymmetry": 0.3}}}, "structure": {"cell": {"a": 13.486, "b": 3.985, "c": 12.864, "beta": 108.67}, "sites": [["Ag", "2a", 0, 0, 0], ["Te", "2a", 0.1009, 0, 0.4238], ["Te", "2a", 0.2379, 0, 0.8666], ["Te", "2a", 0.4138, 0, 0.5808], ["Te", "2a", 0.7664, 0, 0.1587], ["Se", "2a", 0.0707, 0, 0.6239], ["Se", "2a", 0.1405, 0, 0.1966], ["Se", "2a", 0.3751, 0, 0.0748], ["Se", "2a", 0.4633, 0, 0.3277], ["Se", "2a", 0.6219, 0, 0.9407], ["Se", "2a", 0.772, 0, 0.478], ["Se", "2a", 0.8518, 0, 0.8106]], "relaxed_in": "r²SCAN+rVV10", "starting_structure": "a calculated one from the Alexandria database"}, "ground_state": {"method": "r²SCAN+rVV10", "program": "dft", "energy_above_hull_meV_per_atom": 93, "magnetic_order": "none"}, "notes_on_the_results": {"notes": ["By Löwdin's projections, Ag's d orbitals hold 9.83 electrons, and dxy + dx²−y² − (dxz + dyz)/2 − dz² is +0.05, with z along the axis of Vzz. These counts move charge from anions to cations, so they compare only between sites with like neighbours, and to about 0.03 electron. A positive imbalance makes Vzz more positive, but uneven p orbitals, which aren't counted, often outweigh it.", "At Te1, Te2, Te3, Te4, Se1, Se2, Se3, Se4, Se5, Se6 and Se7, a coarser mesh of k-points may change the gradient by up to a quarter, or by 0.04 × 10²¹ V/m² where it is small.", "Where the asymmetry is near 1, Vzz's sign and axis say little.", "The remaining notes are on the crystal's structure and ground state.", "Started from a learned potential's guess instead, DFT relaxes the crystal into another form, with space group Cm and 27.90 Å³ per atom, which is 8 meV per atom lower, and which the energy above the hull doesn't count."]}, "run_times": {"this_property": ["r²SCAN+rVV10 single point with electric field gradients, 2 runs (12 atoms): 32 s (320 k-points) and 2.1 min (735 k-points) on 16 vCPUs.", "r²SCAN+rVV10 single point (12 atoms, 320 k-points): 58 s on 16 vCPUs (Intel Xeon).", "Together these used 58 vCPU-minutes."]}}